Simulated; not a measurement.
{"series": "Wet etching by H₃PO₄, with 3 further water molecules: Si–CH₂SiH₃, with OH or F on the centre", "what_changes": "the number of F groups on the centre", "about": "These values are gathered from the members' own records, and the series may have further members that aren't given here. A pair of members is compared in the methods that have both. The methods disagree on it if two put it in opposite orders, each by more than any stated margin, and it's otherwise too close to tell if one is within that margin. Signs are counted likewise. A percentage is null where the mean size is within the margin. Agreement between methods doesn't show that they're right.", "quantities": [{"quantity": "the free-energy barrier at 25 °C, in kJ/mol, as the largest rise from the separate reactants, their complex or an intermediate", "methods_and_checks": ["Each cluster is a free molecule, whose name gives the bond that breaks after a dash, or as atoms 1 and 2 of its SMILES, and one step's rate isn't a film's etch rate. The functionals' values are def2-TZVPD single points by PySCF 2.15.1, in SMD water unless another continuum is named, on B3LYP-D4's structures, which a learned potential proposed, and with B3LYP-D4's vibrations. Any CCSD(T) is Psi4 1.11's DLPNO, with MP2's correction to the basis limit and ωB97M-V's solvation. The separate reactants are the cluster alone, and the etchant with its waters, each at 1 mol/L but for water, which is pure. Every method's barrier is along the path whose top is the lowest found by ωB97M-V, though it may start from a minimum beside that path, and every method's highest free energy is on that same path, which needn't be the lowest by the other methods. These calculations missed their check against measurements. ωB97M-V's barriers are 13 kJ/mol (17%) off on average for molecules in water, and order 49 of 53 clearly different pairs rightly, but its differences are about as far off as the measured ones are large. Against films' etch rates it's 27 kJ/mol (30%) off for Si, Ge and their compounds, and 44 (54%) too low for metals' oxides. It orders only 24 of 35 clear pairs of films rightly, and wrongly makes nitride faster than silica in dilute HF, and Ge slower than Si in H₂O₂."], "members": [{"member": "Si(OH)₃–CH₂SiH₃", "note": "Dissociative.", "ωB97M-V": 147.5, "PBE0-D3(BJ)": 136.6, "r²SCAN-D4": 127.8, "LC-ωPBE-D3(BJ)": 148.3, "ωB97M-V in C-PCM": 147.7}, {"member": "Si(OH)₂F–CH₂SiH₃", "note": "Associative.", "ωB97M-V": 165.1, "PBE0-D3(BJ)": 150.3, "r²SCAN-D4": 141.8, "LC-ωPBE-D3(BJ)": 158.3, "ωB97M-V in C-PCM": 159.8}, {"member": "Si(OH)F₂–CH₂SiH₃", "note": "Associative.", "ωB97M-V": 164.0, "PBE0-D3(BJ)": 156.8, "r²SCAN-D4": 145.2, "LC-ωPBE-D3(BJ)": 160.4, "ωB97M-V in C-PCM": 163.7}, {"member": "SiF₃–CH₂SiH₃", "note": "Associative.", "ωB97M-V": 149.5, "PBE0-D3(BJ)": 148.6, "r²SCAN-D4": 133.7, "LC-ωPBE-D3(BJ)": 147.0, "ωB97M-V in C-PCM": 150.7}], "agreement": {"margin": 4.0, "all methods": {"on_each_member's_sign": {"agree": 4, "disagree": 0}, "on_each_pair's_order": {"agree": 3, "disagree": 0, "too_close_to_tell": 3}}, "PBE0-D3(BJ) against ωB97M-V": {"on_each_member's_sign": {"agree": 4, "disagree": 0}, "on_each_pair's_order": {"agree": 3, "disagree": 0, "too_close_to_tell": 3}, "mean_difference": -8.45, "mean_absolute_difference_as_percent_of_the_mean_size": 5.4, "mean_absolute_difference_in_changes_between_members_as_percent_of_their_mean_size": 67.5}, "r²SCAN-D4 against ωB97M-V": {"on_each_member's_sign": {"agree": 4, "disagree": 0}, "on_each_pair's_order": {"agree": 4, "disagree": 0, "too_close_to_tell": 2}, "mean_difference": -19.4, "mean_absolute_difference_as_percent_of_the_mean_size": 12.4, "mean_absolute_difference_in_changes_between_members_as_percent_of_their_mean_size": 34.8}, "LC-ωPBE-D3(BJ) against ωB97M-V": {"on_each_member's_sign": {"agree": 4, "disagree": 0}, "on_each_pair's_order": {"agree": 4, "disagree": 0, "too_close_to_tell": 2}, "mean_difference": -3.02, "mean_absolute_difference_as_percent_of_the_mean_size": 2.2, "mean_absolute_difference_in_changes_between_members_as_percent_of_their_mean_size": 35.5}, "ωB97M-V in C-PCM against ωB97M-V": {"on_each_member's_sign": {"agree": 4, "disagree": 0}, "on_each_pair's_order": {"agree": 4, "disagree": 0, "too_close_to_tell": 2}, "mean_difference": -1.05, "mean_absolute_difference_as_percent_of_the_mean_size": 1.1, "mean_absolute_difference_in_changes_between_members_as_percent_of_their_mean_size": 29.7}}}, {"quantity": "the path's highest free energy above the separate reactants at 25 °C, in kJ/mol", "methods_and_checks": ["Each cluster is a free molecule, whose name gives the bond that breaks after a dash, or as atoms 1 and 2 of its SMILES, and one step's rate isn't a film's etch rate. The functionals' values are def2-TZVPD single points by PySCF 2.15.1, in SMD water unless another continuum is named, on B3LYP-D4's structures, which a learned potential proposed, and with B3LYP-D4's vibrations. Any CCSD(T) is Psi4 1.11's DLPNO, with MP2's correction to the basis limit and ωB97M-V's solvation. The separate reactants are the cluster alone, and the etchant with its waters, each at 1 mol/L but for water, which is pure. Every method's barrier is along the path whose top is the lowest found by ωB97M-V, though it may start from a minimum beside that path, and every method's highest free energy is on that same path, which needn't be the lowest by the other methods. These calculations missed their check against measurements. ωB97M-V's barriers are 13 kJ/mol (17%) off on average for molecules in water, and order 49 of 53 clearly different pairs rightly, but its differences are about as far off as the measured ones are large. Against films' etch rates it's 27 kJ/mol (30%) off for Si, Ge and their compounds, and 44 (54%) too low for metals' oxides. It orders only 24 of 35 clear pairs of films rightly, and wrongly makes nitride faster than silica in dilute HF, and Ge slower than Si in H₂O₂."], "members": [{"member": "Si(OH)₃–CH₂SiH₃", "ωB97M-V": 147.5, "PBE0-D3(BJ)": 136.6, "r²SCAN-D4": 127.8, "LC-ωPBE-D3(BJ)": 148.3, "ωB97M-V in C-PCM": 147.7}, {"member": "Si(OH)₂F–CH₂SiH₃", "ωB97M-V": 165.1, "PBE0-D3(BJ)": 150.3, "r²SCAN-D4": 141.8, "LC-ωPBE-D3(BJ)": 158.3, "ωB97M-V in C-PCM": 159.8}, {"member": "Si(OH)F₂–CH₂SiH₃", "ωB97M-V": 164.0, "PBE0-D3(BJ)": 156.8, "r²SCAN-D4": 145.2, "LC-ωPBE-D3(BJ)": 160.4, "ωB97M-V in C-PCM": 163.7}, {"member": "SiF₃–CH₂SiH₃", "ωB97M-V": 149.5, "PBE0-D3(BJ)": 148.6, "r²SCAN-D4": 133.7, "LC-ωPBE-D3(BJ)": 147.0, "ωB97M-V in C-PCM": 150.7}], "agreement": {"margin": 4.0, "all methods": {"on_each_member's_sign": {"agree": 4, "disagree": 0}, "on_each_pair's_order": {"agree": 3, "disagree": 0, "too_close_to_tell": 3}}, "PBE0-D3(BJ) against ωB97M-V": {"on_each_member's_sign": {"agree": 4, "disagree": 0}, "on_each_pair's_order": {"agree": 3, "disagree": 0, "too_close_to_tell": 3}, "mean_difference": -8.45, "mean_absolute_difference_as_percent_of_the_mean_size": 5.4, "mean_absolute_difference_in_changes_between_members_as_percent_of_their_mean_size": 67.5}, "r²SCAN-D4 against ωB97M-V": {"on_each_member's_sign": {"agree": 4, "disagree": 0}, "on_each_pair's_order": {"agree": 4, "disagree": 0, "too_close_to_tell": 2}, "mean_difference": -19.4, "mean_absolute_difference_as_percent_of_the_mean_size": 12.4, "mean_absolute_difference_in_changes_between_members_as_percent_of_their_mean_size": 34.8}, "LC-ωPBE-D3(BJ) against ωB97M-V": {"on_each_member's_sign": {"agree": 4, "disagree": 0}, "on_each_pair's_order": {"agree": 4, "disagree": 0, "too_close_to_tell": 2}, "mean_difference": -3.02, "mean_absolute_difference_as_percent_of_the_mean_size": 2.2, "mean_absolute_difference_in_changes_between_members_as_percent_of_their_mean_size": 35.5}, "ωB97M-V in C-PCM against ωB97M-V": {"on_each_member's_sign": {"agree": 4, "disagree": 0}, "on_each_pair's_order": {"agree": 4, "disagree": 0, "too_close_to_tell": 2}, "mean_difference": -1.05, "mean_absolute_difference_as_percent_of_the_mean_size": 1.1, "mean_absolute_difference_in_changes_between_members_as_percent_of_their_mean_size": 29.7}}}, {"quantity": "the free energy of the whole reaction with the neutral reagent, between separate molecules with no explicit water at 25 °C, in kJ/mol", "methods_and_checks": ["Each cluster is a free molecule, whose name gives the bond that breaks after a dash, or as atoms 1 and 2 of its SMILES, and one step's rate isn't a film's etch rate. The functionals' values are def2-TZVPD single points by PySCF 2.15.1, in SMD water unless another continuum is named, on B3LYP-D4's structures, which a learned potential proposed, and with B3LYP-D4's vibrations. Any CCSD(T) is Psi4 1.11's DLPNO, with MP2's correction to the basis limit and ωB97M-V's solvation. The separate reactants are the cluster alone, and the etchant with its waters, each at 1 mol/L but for water, which is pure.", "Against eight measured equilibria, ωB97M-V's net reactions are 28 kJ/mol (109%) too favourable for the four in which HF replaces a borate's OH, and 6 (47%) off on average for the rest."], "members": [{"member": "Si(OH)₃–CH₂SiH₃", "ωB97M-V": -88.3, "PBE0-D3(BJ)": -83.2, "r²SCAN-D4": -92.0, "LC-ωPBE-D3(BJ)": -83.9, "CCSD(T)": -90.3, "ωB97M-V in C-PCM": -96.1}, {"member": "Si(OH)₂F–CH₂SiH₃", "ωB97M-V": -77.2, "PBE0-D3(BJ)": -72.2, "r²SCAN-D4": -81.2, "LC-ωPBE-D3(BJ)": -72.9, "CCSD(T)": -80.3, "ωB97M-V in C-PCM": -82.3}, {"member": "Si(OH)F₂–CH₂SiH₃", "ωB97M-V": -67.0, "PBE0-D3(BJ)": -62.4, "r²SCAN-D4": -71.5, "LC-ωPBE-D3(BJ)": -62.5, "CCSD(T)": -71.3, "ωB97M-V in C-PCM": -72.9}, {"member": "SiF₃–CH₂SiH₃", "ωB97M-V": -57.2, "PBE0-D3(BJ)": -52.3, "r²SCAN-D4": -61.7, "LC-ωPBE-D3(BJ)": -52.1, "CCSD(T)": -61.6, "ωB97M-V in C-PCM": -63.7}], "agreement": {"margin": 4.0, "all methods": {"on_each_member's_sign": {"agree": 4, "disagree": 0}, "on_each_pair's_order": {"agree": 6, "disagree": 0}}, "PBE0-D3(BJ) against ωB97M-V": {"on_each_member's_sign": {"agree": 4, "disagree": 0}, "on_each_pair's_order": {"agree": 6, "disagree": 0}, "mean_difference": 4.9, "mean_absolute_difference_as_percent_of_the_mean_size": 6.8, "mean_absolute_difference_in_changes_between_members_as_percent_of_their_mean_size": 1.5}, "r²SCAN-D4 against ωB97M-V": {"on_each_member's_sign": {"agree": 4, "disagree": 0}, "on_each_pair's_order": {"agree": 6, "disagree": 0}, "mean_difference": -4.18, "mean_absolute_difference_as_percent_of_the_mean_size": 5.8, "mean_absolute_difference_in_changes_between_members_as_percent_of_their_mean_size": 2.8}, "LC-ωPBE-D3(BJ) against ωB97M-V": {"on_each_member's_sign": {"agree": 4, "disagree": 0}, "on_each_pair's_order": {"agree": 6, "disagree": 0}, "mean_difference": 4.57, "mean_absolute_difference_as_percent_of_the_mean_size": 6.3, "mean_absolute_difference_in_changes_between_members_as_percent_of_their_mean_size": 2.4}, "CCSD(T) against ωB97M-V": {"on_each_member's_sign": {"agree": 4, "disagree": 0}, "on_each_pair's_order": {"agree": 6, "disagree": 0}, "mean_difference": -3.45, "mean_absolute_difference_as_percent_of_the_mean_size": 4.8, "mean_absolute_difference_in_changes_between_members_as_percent_of_their_mean_size": 8.1}, "ωB97M-V in C-PCM against ωB97M-V": {"on_each_member's_sign": {"agree": 4, "disagree": 0}, "on_each_pair's_order": {"agree": 6, "disagree": 0}, "mean_difference": -6.32, "mean_absolute_difference_as_percent_of_the_mean_size": 8.7, "mean_absolute_difference_in_changes_between_members_as_percent_of_their_mean_size": 8.4}}}]}